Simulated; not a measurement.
{"formula": "MgCdS2", "space_group": "P3m1", "property": "band gap under pressure", "method": {"name": "r²SCAN, from cells of slightly less and more volume with the shape and atoms relaxed, at 0 K", "program": "dft", "known_error": "In our tests of r²SCAN on nine mostly stiff crystals without moments, the gap's dE/d ln V was on average 1.0 eV from the measured one and its dE/dP 7 meV per GPa, though a soft crystal's error per GPa can be many times that."}, "notes": ["The remaining notes are on the crystal's structure and ground state.", "The gap in r²SCAN is typically 20 to 30% too narrow, by our tests."], "caution": "Some of these results are doubtful; see the notes after them.", "values": {"gap_slope_with_pressure_meV_per_GPa": 34.9, "gap_slope_with_log_volume_eV": -1.96, "least_direct_gap_slope_with_log_volume_eV": -1.96, "hydrostatic_bulk_modulus_GPa": 56.1}, "structure": {"cell": {"a": 3.899, "c": 6.571}, "sites": [["Mg", "1a", 0, 0, 0], ["Cd", "1b", "1/3", "2/3", 0.4708], ["S", "1b", "1/3", "2/3", 0.8431], ["S", "1c", "2/3", "1/3", 0.2771]], "relaxed_in": "r²SCAN", "starting_structure": "a calculated one from the Alexandria database"}, "ground_state": {"method": "r²SCAN", "program": "dft", "energy_above_hull_meV_per_atom": 86, "band_gap_eV": 2.25, "magnetic_order": "none"}, "notes_on_the_results": {"notes": ["With 2% less and more volume (steps of 0.02 in ln V), and the shape and atoms relaxed, the pressure changes by +1.17 and −1.07 GPa, which is a bulk modulus of 56.1 GPa. Each 1% of volume changes a by 0.39% and c by 0.22%.", "The r²SCAN gap changes by +38 meV when squeezed and by −40 meV when stretched, so dE/d ln V is −1.96 eV and dE/dP is 34.9 meV per GPa.", "The gap stays direct, so the least direct gap has nearly the same slope.", "In this method a strain lowers the structure's energy, so it is mechanically unstable, and these results are for it with its symmetry kept.", "The remaining notes are on the crystal's structure and ground state.", "Another structure of this formula, one built by analogy in space group P-4m2, lies 68 meV per atom below the crystal."]}, "run_times": {"this_property": ["r²SCAN relaxation in a fixed cell, 5 runs (4 atoms, 450 k-points): from 12 s (1 step) to 19 s (4 steps) on 4 vCPUs (Intel Xeon), summing to 80 s.", "r²SCAN single point with band energies, 3 runs (4 atoms, 144 k-points, bands at 51 k-points): 9 s each on 4 vCPUs (Intel Xeon), summing to 27 s.", "Together these used 7.1 vCPU-minutes."]}}